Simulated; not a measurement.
{"formula": "CsBr", "space_group": "Pm-3m", "property": "relaxed structure and ground state", "method": {"name": "PBEsol", "program": "VASP 6.6.1", "in_general": "The crystal is relaxed with density functional theory in VASP, a plane-wave PAW code, using PBEsol, a GGA functional, with spin. DFT starts from a learned potential's guess (PET-MAD or PET-OMat) where that lies near the starting structure, and from the starting structure too where the guess goes far. A few collinear magnetic orders are tried wherever a moment survives, and the relaxation keeps the starting symmetry unless such an order lowers it. All this is at 0 K, for perfectly ordered crystals, without zero-point energy, spin–orbit coupling, a Hubbard U or long-range dispersion forces. VASP gives the energies, forces and stresses, and our own optimiser moves the atoms and the cell, with the stress corrected for the finite cutoff."}, "values": {"volume_Å3_per_atom": 38.16, "density_g_per_cm3": 4.63, "formation_energy_eV_per_atom": -1.784, "band_gap_eV": 4.44, "least_direct_gap_eV": 4.44, "magnetic_order": "none"}, "structure": {"cell": {"a": 4.242}, "sites": [["Cs", "1a", 0, 0, 0], ["Br", "1b", 0.5, 0.5, 0.5]], "relaxed_in": "PBEsol", "starting_structure": "a measured one from the Crystallography Open Database", "before_relaxation": {"space_group": "Pm-3m", "cell": {"a": 4.286}, "sites": [["Cs", "1a", 0, 0, 0], ["Br", "1b", 0.5, 0.5, 0.5]]}}, "measured": ["Measured at an unlisted temperature: a = 4.286 Å (Wyckoff, Crystal Structures, volume 1, 1963; COD 9008788). That cell is probably in the old kX units, and so may be 0.2% too short. The relaxed volume is 3.0% smaller."], "notes_on_the_results": {"notes": ["Relaxed CsBr: space group Pm-3m, 2 atoms in the primitive cell, 38.16 Å³ per atom, 4.63 g/cm³", "Neighbours: Cs has 8 Br at 3.67 Å [CsBr₈ cube]. Br has 8 Cs at 3.67 Å.", "Formation energy: −1.784 eV per atom, from bcc Cs (space group Im-3m) and solid Br₂ (space group Cmce).", "Magnetism: no moments survive from a start with parallel spins.", "Band gap (PBEsol): 4.44 eV, direct, at Γ."]}, "run_times": {"this_calculation": ["The learned potential PET-MAD, first guess at the structure, which DFT may not use (2 atoms): 14 s on 4 vCPUs (Intel Xeon).", "VASP, PBEsol single point (2 atoms, 54 k-points, spin-polarised, light settings): 9 s on 16 vCPUs (AMD EPYC).", "The learned potential PET-OMat, finite-difference Hessian to precondition DFT's relaxation, 2 runs (2 atoms): 9 to 10 s each on 4 vCPUs (AMD EPYC).", "VASP, PBEsol relaxation, 2 runs (2 atoms): 19 s (256 k-points, 3 steps) and 20 s (54 k-points, 4 steps) on 16 vCPUs.", "VASP, PBEsol single point with band energies (2 atoms, 108 k-points, bands at 50 k-points): 14 s on 16 vCPUs (AMD EPYC).", "Together these used 19 vCPU-minutes."]}}